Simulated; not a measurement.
{"formula": "C18H20N2S2", "space_group": "P-1", "property": "band gap", "method": {"name": "HSE06, without phonons or spin–orbit coupling, but for the values that name the coupling", "program": "dft", "known_error": ""}, "notes": ["Coordinates of k are in the reciprocal axes of the conventional cell."], "values": {"band_gap_eV": 3.55, "gap_type": "indirect", "valence_top_at": "zone-boundary point k = (0.5, 0, 0)", "conduction_bottom_at": "zone-boundary point k = (0, 0.5, 0.5)", "least_direct_gap_eV": 3.76, "least_direct_gap_at": "zone-boundary point k = (0.5, 0, 0)", "band_gap_with_spin_orbit_eV": 3.55}, "structure": {"cell": {"a": 4.736, "b": 6.931, "c": 12.212, "alpha": 86.86, "beta": 85.13, "gamma": 75.97}, "sites": [["C", "2i", 0.0466, 0.4419, 0.0532], ["C", "2i", 0.2053, 0.2713, 0.5162], ["C", "2i", 0.2347, 0.7207, 0.8263], ["C", "2i", 0.2525, 0.0047, 0.331], ["C", "2i", 0.2578, 0.8559, 0.2589], ["C", "2i", 0.4023, 0.02, 0.8653], ["C", "2i", 0.406, 0.8672, 0.7945], ["C", "2i", 0.4211, 0.1433, 0.3061], ["C", "2i", 0.431, 0.8426, 0.1605], ["H", "2i", 0.0223, 0.5459, 0.1204], ["H", "2i", -0.0218, 0.2908, 0.4981], ["H", "2i", 0.1148, 0.0131, 0.4067], ["H", "2i", 0.1243, 0.7504, 0.2796], ["H", "2i", 0.2186, 0.3764, 0.5777], ["H", "2i", 0.2139, 0.6192, 0.7627], ["H", "2i", 0.2786, 0.3671, 0.0415], ["H", "2i", 0.2627, 0.0282, 0.9409], ["H", "2i", 0.294, 0.1211, 0.5485], ["H", "2i", 0.4299, 0.7285, 0.1035], ["N", "2i", 0.117, 0.7076, 0.9231], ["S", "2i", 0.4247, 0.3309, 0.3977]], "relaxed_in": "r²SCAN+rVV10", "starting_structure": "a measured one from the Crystallography Open Database"}, "ground_state": {"method": "r²SCAN+rVV10", "program": "dft", "energy_above_hull_meV_per_atom": 183, "band_gap_eV": 2.74, "magnetic_order": "none"}, "notes_on_the_results": {"notes": ["Spin–orbit coupling doesn't change the gap in r²SCAN on this structure, and so is taken not to change HSE06's.", "The remaining notes are on the crystal's structure and ground state.", "Its volume ends 8% smaller than in the measured structure from which it began. The calculation leaves out thermal and zero-point expansion."]}, "run_times": {"this_property": ["HSE06 single point with band energies (42 atoms, 30 k-points, bands at 7 k-points): 18 s on 16 vCPUs (AMD EPYC).", "r²SCAN single point, 2 runs (42 atoms): 5 s (30 k-points) and 10 s (120 k-points) on 16 vCPUs (AMD EPYC).", "r²SCAN single point with band energies, 3 runs (42 atoms, 30 k-points): from 6 s (bands at 30 k-points) to 10 s (bands at 132 k-points) on 16 vCPUs (AMD EPYC), summing to 22 s.", "r²SCAN+SOC single point with band energies (42 atoms, 30 k-points, with a search for the band edges over many further k-points): 12 s on 16 vCPUs (AMD EPYC).", "Together these used 18 vCPU-minutes.", "Of these, the runs added for a study of the band edges with spin–orbit coupling (methods run: r²SCAN, r²SCAN+SOC) used 13 vCPU-minutes.", "A calculation may also rest on runs that weren't added for it."]}}